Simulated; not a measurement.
{"formula": "Rb2OsO2Cl4", "space_group": "I4/mmm", "property": "Bader charges", "method": {"name": "r²SCAN+rVV10, with Bader's analysis of the density", "program": "our DFT code", "known_error": "In our tests on over 100 crystals, our DFT code's and VASP's mean charges of an element differed by 0.01 e in the median, and by about 0.3 e at most, in perchlorates, where our DFT code's match a calculation with all the electrons."}, "notes": ["A Bader charge is not an oxidation state: in a salt it's usually smaller, and in an alloy it also counts how the atoms share the space.", "Our own script averages the atoms' charges, and gives any maximum of the density on a bond between two like atoms of a non-metal or metalloid to those atoms.", "The values leave out spin–orbit coupling.", "The remaining notes are on the crystal's structure and ground state.", "The gap in r²SCAN+rVV10 is typically 20 to 30% too narrow, by our tests."], "values": {"mean_charges_e": {"Rb": 0.88, "Os": 2.13, "O": -0.81, "Cl": -0.57}, "mean_basin_volumes_Å3": {"Rb": 26.4, "Os": 11.8, "O": 18.5, "Cl": 29.5}}, "structure": {"cell": {"a": 6.993, "c": 9.041}, "sites": [["Rb", "4d", 0, 0.5, 0.25], ["Os", "2a", 0, 0, 0], ["O", "4e", 0, 0, 0.1919], ["Cl", "8h", 0.2427, 0.2427, 0]], "relaxed_in": "r²SCAN+rVV10", "starting_structure": "a calculated one, made by putting other elements into a structure from the Materials Project or the Crystallography Open Database and relaxing it with the learned potential PET-OMat"}, "ground_state": {"method": "r²SCAN+rVV10", "program": "our DFT code", "energy_above_hull_meV_per_atom": 4, "magnetic_order": "none"}, "run_times": {"this_property": ["Our DFT code, r²SCAN+rVV10 single point with Bader charges (9 atoms, 192 k-points): 20 s on 4 vCPUs (Intel Xeon)."]}}